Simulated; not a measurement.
{"formula": "RbSnSbI6", "space_group": "P312", "property": "Bader charges", "method": {"name": "r²SCAN+rVV10, with Bader's analysis of the density", "program": "our DFT code", "known_error": "In our tests on over 100 crystals, our DFT code's and VASP's mean charges of an element differed by 0.01 e in the median, and by about 0.3 e at most, in perchlorates, where our DFT code's match a calculation with all the electrons."}, "notes": ["A Bader charge is not an oxidation state: in a salt it's usually smaller, and in an alloy it also counts how the atoms share the space.", "Our own script averages the atoms' charges, and gives any maximum of the density on a bond between two like atoms of a non-metal or metalloid to those atoms.", "The values leave out spin–orbit coupling.", "The remaining notes are on the crystal's structure and ground state.", "The gap of a halide in r²SCAN+rVV10 is typically 25 to 35% too narrow, by our tests.", "With spin–orbit coupling a gap in r²SCAN+rVV10 is usually too narrow, so it needn't be nearer the real one than the gap without."], "values": {"mean_charges_e": {"Rb": 0.83, "Sn": 1.0, "Sb": 1.09, "I": -0.49}, "mean_basin_volumes_Å3": {"Rb": 30.4, "Sn": 25.3, "Sb": 23.3, "I": 54.2}}, "structure": {"cell": {"a": 7.959, "c": 7.62}, "sites": [["Rb", "1a", 0, 0, 0], ["Sn", "1d", "1/3", "2/3", 0.5], ["Sb", "1f", "2/3", "1/3", 0.5], ["I", "6l", 0.3796, 0.0128, 0.7389]], "relaxed_in": "r²SCAN+rVV10", "starting_structure": "a calculated one from the Alexandria database"}, "ground_state": {"method": "r²SCAN+rVV10", "program": "our DFT code", "energy_above_hull_meV_per_atom": 49, "magnetic_order": "none"}, "notes_on_the_results": {"notes": ["The basins leave out 3% of the cell, where the density is under 0.001 electrons per bohr³."]}, "run_times": {"this_property": ["Our DFT code, r²SCAN+rVV10 single point with Bader charges (9 atoms, 5×5×5 k-mesh): 45 s on 4 vCPUs (Intel Xeon)."]}}